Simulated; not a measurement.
{"formula": "Tl2U3WO12", "space_group": "P-1", "property": "refractive index and optical absorption", "method": {"name": "r²SCAN+U by independent particles, moved to HSE06's gap, without excitons, local fields, phonons or spin–orbit coupling", "program": "dft", "known_error": "We have no test on magnets, and in our tests on 54 other crystals with direct gaps over 1.2 eV, it missed the refractive index measured below the gap by 3% on average."}, "notes": ["Spin–orbit coupling, which is left out, splits a partly filled f shell, and may change the gap and this spectrum markedly.", "The onsets share the error of HSE06's gap. We have no test on such magnets, and in our tests on four magnetic dioxides of actinides HSE06 missed the measured gap by 0.3 eV on average.", "The remaining notes are on the crystal's structure and ground state.", "The ground state's moments on uranium are the spins alone, without the orbital moments that spin–orbit coupling brings. The real moments on uranium, and their order, may be quite different, or they may vanish.", "In our tests on UO₂, CeO₂ and CeF₃, the gap in r²SCAN+U was about 1 to 3 eV too narrow (against the measured gaps in Chen and Kaltsoyannis, J. Phys. Chem. C 126, 11426, 2022; Lukens et al., Chemical Science, 2023; and Itoh et al., Journal of Luminescence, 2009).", "With spin–orbit coupling a gap in r²SCAN+U is usually too narrow, so it needn't be nearer the real one than the gap without.", "r²SCAN+U can choose the wrong magnetic order, or give one to a crystal that really has none.", "With a U, an order of the d orbitals can distort a crystal far more than it really does."], "caution": "Some of these results are doubtful; see the notes after them.", "values": {"refractive_index_at_long_wavelengths": 2.06, "electronic_permittivity": 4.23, "refractive_index_at_589_nm": 2.12, "refractive_index_at_589_nm_by_polarisation": {"at 31° from c": 2.11, "at 52° from b": 2.12, "at 59° from c": 2.14}, "birefringence_at_long_wavelengths": 0.039, "birefringence_at_589_nm": 0.039, "abbe_number": 21, "onset_of_direct_absorption_at_1_per_μm_eV": 4.11, "onset_above_band_gap_eV": 1.25, "onset_of_direct_absorption_at_10_per_μm_eV": 4.49, "direct_absorption_at_589_nm_per_μm": 0, "efficiency_of_an_ideal_solar_cell_0.5_μm_thick_by_direct_absorption_percent": 0.9}, "structure": {"cell": {"a": 7.716, "b": 7.734, "c": 7.744, "alpha": 61.52, "beta": 61.14, "gamma": 62.12}, "sites": [["Tl", "2i", 0.1847, 0.6953, 0.4644], ["U", "1a", 0, 0, 0], ["U", "1e", 0.5, 0.5, 0], ["U", "1f", 0.5, 0, 0.5], ["W", "1d", 0.5, 0, 0], ["O", "2i", 0.1777, 0.0623, 0.6807], ["O", "2i", 0.1974, 0.675, 0.0765], ["O", "2i", 0.2117, 0.0476, 0.0655], ["O", "2i", 0.4431, 0.9404, 0.2898], ["O", "2i", 0.446, 0.3242, 0.3112], ["O", "2i", 0.4492, 0.2857, 0.9406]], "relaxed_in": "r²SCAN+U (U = 1 eV on uranium and 3 eV on W)", "starting_structure": "a calculated one from the Alexandria database"}, "ground_state": {"method": "r²SCAN+U", "program": "dft", "energy_above_hull_meV_per_atom": 49, "magnetic_order": "antiferromagnetic"}, "notes_on_the_results": {"notes": ["Every transition is moved up by 1.32 eV, which makes the least direct gap 2.86 eV, as in HSE06. That is also its band gap.", "The transition across r²SCAN+U's least direct gap is forbidden or nearly so: its Kane energy 2|p|²/m is under 0.01 eV. The first transition at that point whose mean Kane energy is 1 eV or more lies 2.47 eV higher.", "Direct absorption that is under 1 per μm, but can still matter in a thick piece, begins at the least direct gap of 2.86 eV.", "Some polarisation reaches 1 per μm at 2.86 eV, but from 2.94 to 4.04 eV none does, and only at 4.22 eV do they all. The first polarisation lies at 58° from b and the last at 59° from b, 62° apart. In between, the strongest absorption falls back to 0.00 per μm, at 3.00 eV.", "Up to 10 eV, the mean ε₂, smoothed by 0.1 eV, has peaks of 4.9 at 5.9 eV and 5.4 at 7.6 eV.", "Sunlight (AM1.5G) offers 2.7 mA/cm² above the band gap of 2.86 eV, of which a film 500 nm thick on a mirror, with no reflection at its front, absorbs 0.4. With only the radiative loss of a perfect absorber with that gap, a film's efficiency would be 0.9%.", "In a magnet one shift for all transitions is crude, and those within an ion's own shell, which colour many such crystals, are missing. With Tl and uranium, spin–orbit coupling could lower the edge by anything from almost nothing to about 1.2 eV, and no value from this spectrum is corrected for that. If p, d or f levels of Tl, uranium and W form a band edge, spin–orbit coupling mixes them, which can brighten a weak or forbidden transition, though not one that parity forbids, and can shrink the spread between polarisations. r²SCAN+U misplaces the f levels of uranium, so the transitions from or to them are unreliable.", "A weaker band lies below the main absorption, and the onset at 1 per μm may be either's.", "The remaining notes are on the crystal's structure and ground state.", "The crystal's relaxation began in space group R-3m with 18 atoms in the primitive cell, and didn't keep that symmetry.", "The ground state's band edges weren't searched for again with spin–orbit coupling, so its gap with that may be too wide."]}, "run_times": {"this_property": ["HSE06 single point with band energies, 2 runs (36 atoms, 12 k-points, bands at 6 k-points, spin-polarised): 18 to 25 min each on 32 vCPUs (Intel Xeon).", "PBEsol+U single point, 2 runs (36 atoms, 4 k-points, spin-polarised): 70 to 92 s each on 4 vCPUs (Intel Xeon).", "PBEsol+U search for the lowest filling of the orbitals (36 atoms, 4 k-points, spin-polarised, light settings): 3.9 min on 4 vCPUs (Intel Xeon).", "r²SCAN+U single point with independent-particle optics, 2 runs (36 atoms, 72 k-points, spin-polarised): 8.2 min (1 k-point for the optics, 138 empty bands) and 3.2 h (214 empty bands, k·p interpolation between the k-points) on 16 vCPUs (Intel Xeon).", "Together these used 77 vCPU-hours."]}}